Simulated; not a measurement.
{"formula": "MgAl2O4", "space_group": "Fd-3m", "property": "sound speeds, the Debye temperature, and rough estimates of the thermal conductivity", "method": {"name": "Christoffel's equation for sound, starting from the crystal as relaxed in PBE", "program": "dft", "run_in": "PBE", "by_quantity": ["Debye temperature, longitudinal speed of sound, transverse speed of sound: PBE, from the elastic constants"], "in_general": "The elastic constants, from strained cells in the ground state's own method, give the speeds and the Debye temperature. Cahill's model gives the conductivity of a glass, and Slack's formula a rough one for the crystal, with no scattering calculated and the anharmonicity guessed from Poisson's ratio. In our test on 51 measured crystals, with r²SCAN's elastic constants, Slack's was typically off by a factor of 2.6, either way. The ground state's own program gives the stresses. Our own scripts fit the elastic constants to them, and apply the published formulas."}, "structure": {"origin_choice": 2, "cell": {"a": 8.169}, "sites": [["Mg", "8a", 0.125, 0.125, 0.125], ["Al", "16d", 0.5, 0.5, 0.5], ["O", "32e", 0.2635, 0.2635, 0.2635]], "relaxed_in": "PBE", "starting_structure": "a measured one from the Crystallography Open Database"}, "values": {"longitudinal_sound_speed_of_a_polycrystal_in_km/s": 9.46, "shear_sound_speed_of_a_polycrystal_in_km/s": 5.3, "Debye_mean_of_the_sound_speeds_in_km/s": 5.8, "highest_sound_speed_in_any_direction_in_km/s": 10.32, "lowest_sound_speed_in_any_direction_in_km/s": 4.01, "acoustic_impedance_of_a_polycrystal_in_MRayl": 32.8, "Debye_temperature_from_the_elastic_constants_in_K": 809, "least_lattice_thermal_conductivity_at_300_K_by_Cahill's_model_in_W/(m_K)": 1.62, "lattice_thermal_conductivity_at_300_K_by_Slack's_formula_in_W/(m_K)": 16.0}, "notes_on_the_results": {"notes": ["Sound, from the elastic constants by the DFT code's PBE: in a polycrystal 9.46 km/s lengthwise and 5.30 in shear, from a bulk modulus of 181 GPa, a shear modulus of 97.2 GPa and a density of 3.47 g/cm³. Its acoustic impedance is 32.8 MRayl.", "The three waves' speeds in km/s are 8.58, 6.38 and 6.38 along a. Over all directions they range from 4.01 to 10.32.", "Debye temperature: 809 K, from a mean speed of 5.80 km/s, which is over the single crystal's directions and weights the slowest waves most.", "Cahill's model gives 1.62 W/(m K) at 300 K for the conductivity that its lattice would have as a glass, which is roughly the least that it could have.", "Slack's formula gives 16 W/(m K) at 300 K, for 14 atoms in the primitive cell and a Grüneisen parameter of 1.61, which is only guessed from Poisson's ratio, 0.27. No scattering of phonons was calculated."]}, "run_times": {"this_calculation": ["PBE relaxation in a fixed cell for the elastic constants, 2 runs (14 atoms, 5×5×5 k-mesh): 11 s (4 steps) and 13 s (5 steps) on 4 vCPUs (Intel Xeon)."]}}